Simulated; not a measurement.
{"formula": "CaPd2Ge2", "space_group": "I4/mmm", "property": "vacancy", "of": {"defect": "Ge vacancy", "charge": 0}, "method": {"name": "r²SCAN supercell, relaxed in a fixed cell", "program": "dft", "known_error": "In 25 pure metals the vacancy's energy was 0.3 eV from the measured one on average and up to 1.1 eV off; no alloy or metallic compound was checked, and of magnetic compounds only two oxides, whose O vacancies were 0.3 and 0.9 eV too high."}, "notes": ["It is in a supercell of 50 atoms that repeats every 9.6 Å.", "In the compound the chemical potential of Ge is at most its element's, and wherever it is lower, the vacancy costs less by as much."], "caution": "The crystal's structure or ground state is in some doubt; see the notes after the results.", "structure": {"cell": {"a": 4.294, "c": 10.165}, "sites": [["Ca", "2a", 0, 0, 0], ["Pd", "4d", 0, 0.5, 0.25], ["Ge", "4e", 0, 0, 0.3766]], "relaxed_in": "r²SCAN", "starting_structure": "a calculated one from the Materials Project"}, "values": {"formation_energy_with_its_atom_put_in_its_element_eV": 1.79, "the_same_with_no_atom_moved_eV": 1.86, "element_as": "Ge (space group Fd-3m)", "change_of_net_moment_muB": 0.0}, "ground_state": {"method": "r²SCAN", "program": "dft", "energy_above_hull_meV_per_atom": 0, "magnetic_order": "none"}, "notes_on_the_results": {"notes": ["Relaxing moves the nearest atoms: 4 Pd by 0.01 Å inwards on average; 1 Ge by 0.07 Å inwards.", "A learned potential (PET-OMat) gave DFT its first guess, and found no other low minimum by pushing the atoms around this vacancy.", "The remaining notes are on the crystal's structure and ground state.", "Learned potentials relaxed some other structures of this formula and put them higher, and DFT didn't calculate them, so one may still be lower."]}, "run_times": {"this_property": ["The learned potential PET-OMat, relaxations of a supercell with a vacancy (49 atoms, 1 defect position): 31 s on 16 vCPUs (AMD EPYC).", "r²SCAN relaxation in a fixed cell, 2 runs (18 k-points): 45 s (50 atoms, 4 steps) and 77 s (49 atoms, 5 steps) on 16 vCPUs (AMD EPYC).", "r²SCAN single point, 5 runs: from 25 s (5 atoms, 1,750 k-points) to 4.3 min (49 atoms, 175 k-points) on 16 vCPUs (AMD EPYC), summing to 8.0 min.", "r²SCAN single point (5 atoms, 180 k-points): 10 s on 4 vCPUs (AMD EPYC).", "Together these used 2.8 vCPU-hours.", "Its runs, timed or not, include those on the perfect crystal, but not any shared ones behind its element's energy."]}}